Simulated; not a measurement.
{"formula": "Li2CuInF8", "space_group": "Cmmm", "property": "magnetic ground state among collinear orders", "method": {"name": "r²SCAN", "program": "dft", "known_error": "On insulators without a U in our tests, it told rightly whether a magnet has a net moment or is an antiferromagnet in 124 of 135, missed measured ordered moments by 0.4 μB on average, and gave an order to 9 of 22 that really have none. Its competing phases and elements may have used any of our builds. Put on one zero, their energies agreed within 0.13 meV per atom in nine of ten, but about one magnetic run in fifty ended in another state."}, "notes": ["The moments are spins alone, and a site's is that within a sphere whose radius is about 0.4 of its atom's shortest bond.", "A label such as F1 counts that element's sites, in the structure's order."], "caution": "Some of these results are doubtful; see the notes after them.", "values": {"magnetic_order": "antiferromagnetic", "kind_of_order_is_decided_in_this_method": true, "net_moment_μB_per_formula_unit": 0.0, "site_moments_μB": {"Cu": [1.22, -1.22], "F1": [0.14, -0.14], "F3": [0.11, -0.11]}, "list_of_orders": [{"order": "the ground state's order (spins opposed in half of the Cu–Cu pairs at 4.64 Å and all at 6.24 Å)", "energy_meV_per_magnetic_atom": -5.2}, {"order": "spins opposed in half of the Cu–Cu pairs at 4.64 Å and none at 6.24 Å", "energy_meV_per_magnetic_atom": -4.9}, {"order": "spins opposed in none of the Cu–Cu pairs at 4.64 Å and all at 6.24 Å", "energy_meV_per_magnetic_atom": -0.4}, {"order": "spins opposed in all of the Cu–Cu pairs at 4.64 Å and all at 6.24 Å", "energy_meV_per_magnetic_atom": -0.1}, {"order": "parallel spins", "energy_meV_per_magnetic_atom": 0}]}, "structure": {"cell": {"a": 6.475, "b": 6.635, "c": 6.235}, "sites": [["Li", "4k", 0, 0, 0.2363], ["Cu", "2b", 0.5, 0, 0], ["In", "2c", 0.5, 0, 0.5], ["F", "4g", 0.2117, 0, 0], ["F", "4h", 0.1896, 0, 0.5], ["F", "8n", 0, 0.3067, 0.228]], "relaxed_in": "r²SCAN", "starting_structure": "a calculated one from the Alexandria database"}, "ground_state": {"method": "r²SCAN", "program": "dft", "energy_above_hull_meV_per_atom": 30}, "notes_on_the_results": {"notes": ["By their coarse meshes of k-points, the list's energies can be several meV off.", "Spins are opposed in half of the Cu–Cu pairs at 4.64 Å and in all at 6.24 Å. The spins form alternating (111) layers, 3.7 Å apart.", "This is the lowest state found from seven collinear starts. The list's distances and energies, per Cu, are from rougher runs with fewer k-points, on the structure relaxed from parallel spins. With the full k-points, and relaxed only where that promised a gain, this state lies 5.2 meV per Cu below parallel spins. Relaxing this order promised next to no gain, so its structure is the one to which the parallel start relaxed. The list leaves out further states, from +0.4 up.", "Without a U, the gap in r²SCAN of a compound with moments on an open d shell can be several times too narrow."]}}